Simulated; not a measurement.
{"formula": "AgHBr3", "space_group": "P-1", "property": "refractive index and optical absorption", "method": {"name": "r²SCAN+rVV10 by independent particles, moved to HSE06's gap, without excitons, local fields, phonons or spin–orbit coupling", "program": "dft", "known_error": "In our tests on 54 crystals with direct gaps over 1.2 eV, it missed the refractive index measured below the gap by 3% on average, while Abbe numbers were about a quarter too high, and absorption near the edge was often only half the measured."}, "notes": ["Local fields would lower the index and the absorption most for light polarised perpendicular to its layers. In our tests on four layered semiconductors, that index less the one within the layers was 0.2 to 0.6 too high, so a large birefringence may be half the real one, and a small one many times too small or of the wrong sign.", "The onsets share the error of HSE06's gap. In our tests on 80 compounds of Cu or Ag, HSE06 missed the measured gap by 0.35 eV on average, and was usually too narrow.", "Coordinates of k are in the reciprocal axes of the conventional cell.", "The remaining notes are on the crystal's structure and ground state.", "The gap of a halide in r²SCAN+rVV10 is typically 25 to 35% too narrow, by our tests."], "caution": "The crystal's structure or ground state is in some doubt; see the notes after the results.", "values": {"refractive_index_at_long_wavelengths": 2.11, "electronic_permittivity": 4.46, "refractive_index_at_589_nm": 2.3, "refractive_index_at_589_nm_by_polarisation": {"at 36° from a": 1.88, "at 44° from b": 2.06, "at 35° from c": 2.84}, "birefringence_at_long_wavelengths": 0.627, "birefringence_at_589_nm": 0.953, "abbe_number": null, "onset_of_direct_absorption_at_1_per_μm_eV": 2.36, "onset_above_band_gap_eV": 0.04, "onset_of_direct_absorption_at_10_per_μm_eV": 2.77, "direct_absorption_at_589_nm_per_μm": 0, "efficiency_of_an_ideal_solar_cell_0.5_μm_thick_by_direct_absorption_percent": 14.8}, "structure": {"cell": {"a": 4.154, "b": 5.026, "c": 12.325, "alpha": 73.7, "beta": 81.35, "gamma": 90.23}, "sites": [["Ag", "2i", 0.1178, 0.2195, 0.0447], ["H", "2i", 0.2244, 0.1923, 0.6717], ["Br", "2i", 0.0843, 0.6172, 0.5628], ["Br", "2i", 0.2943, 0.6713, 0.1156], ["Br", "2i", 0.3382, 0.9183, 0.723]], "relaxed_in": "r²SCAN+rVV10", "starting_structure": "a calculated one from the Alexandria database"}, "ground_state": {"method": "r²SCAN+rVV10", "program": "dft", "energy_above_hull_meV_per_atom": 41, "magnetic_order": "none"}, "notes_on_the_results": {"notes": ["Every transition is moved up by 0.92 eV, which makes the least direct gap 2.35 eV, as in HSE06. The band gap in HSE06 is 2.32 eV, and without phonons nothing is absorbed between the two.", "The transition across r²SCAN+rVV10's least direct gap, at the zone-boundary point k = (0, 0, 0.5), is weak: its Kane energy 2|p|²/m is 0.38 eV, as a mean over polarisations. The first transition at that point whose mean Kane energy is 1 eV or more lies 1.84 eV higher.", "Some polarisation reaches 1 per μm at 2.35 eV, and each has done so by 2.66 eV. But they don't all reach it at once until 2.93 eV.", "Up to 9 eV, the mean ε₂, smoothed by 0.1 eV, has peaks of 2.1 at 2.8 eV, 1.5 at 3.4 eV, 6.5 at 4.3 eV and 7.1 at 7.9 eV.", "The mean index rises by 0.1626 from 656 to 486 nm, for an Abbe number of 8.0, which doesn't count, since the crystal absorbs at or near those wavelengths.", "Sunlight (AM1.5G) offers 8.6 mA/cm² above the band gap of 2.32 eV, of which a film 500 nm thick on a mirror, with no reflection at its front, absorbs 8.0. With only the radiative loss of a perfect absorber with that gap, a film's efficiency would be 14.8%.", "The remaining notes are on the crystal's structure and ground state.", "The crystal's relaxation moved far from the starting structure."]}, "run_times": {"this_property": ["HSE06 single point with band energies (10 atoms, 64 k-points, bands at 3 k-points): 35 s on 16 vCPUs (Intel Xeon).", "r²SCAN+rVV10 single point with independent-particle optics (10 atoms, 72 k-points, 87 bands, k·p interpolation between the k-points): 2.1 min on 4 vCPUs (Intel Xeon).", "r²SCAN+rVV10 single point with independent-particle optics (10 atoms, 72 k-points, 1 k-point for the optics, 16 empty bands): 54 s on 4 vCPUs (Intel Xeon).", "Together these used 21 vCPU-minutes."]}}